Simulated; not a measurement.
{"formula": "Sc3Pt3Zn", "space_group": "Cmcm", "property": "plasma frequency and Fermi velocity", "method": {"name": "r²SCAN", "program": "The DFT code and BoltzTraP2 26.3.1", "known_error": "In our tests on 28 metals, its plasma frequencies missed the measured ones by 13% in the median and were mostly too high, most of all in the magnets Fe and FeSn, at 1.7 and 2.6 times the measured."}, "notes": ["BoltzTraP2 interpolated the bands from 380 irreducible k-points. The sums over the Fermi surface are at 300 K, without spin–orbit coupling. The plasma frequency is Drude's, unscreened. All electrons are taken to have one mean free path λ, which isn't calculated. Correlations that make electrons heavier are left out."], "values": {"plasma_frequency_eV": 3.4, "rms_fermi_velocity_1e5_m_per_s": 3.53, "resistivity_times_mean_free_path_1e-16_ohm_m2": 17.0, "lowest_plasma_frequency_eV": 1.93, "highest_plasma_frequency_eV": 5.18, "resistivity_times_mean_free_path_along_best_axis_1e-16_ohm_m2": 8.2, "resistivity_times_mean_free_path_along_worst_axis_1e-16_ohm_m2": 40.7}, "structure": {"cell": {"a": 4.09, "b": 9.72, "c": 12.961}, "sites": [["Sc", "4c", 0, 0.0392, 0.25], ["Sc", "8f", 0, 0.3089, 0.1083], ["Pt", "4c", 0, 0.7698, 0.25], ["Pt", "8f", 0, 0.4036, 0.59], ["Zn", "4a", 0, 0, 0]], "relaxed_in": "r²SCAN", "starting_structure": "a calculated one from the Alexandria database"}, "ground_state": {"method": "r²SCAN", "program": "dft", "energy_above_hull_meV_per_atom": 77, "magnetic_order": "none"}, "notes_on_the_results": {"notes": ["The plasma frequency is 5.18 eV along a, 2.04 along b and 1.93 along c, with a root mean square of 3.40. On their own k-mesh, these sums have 0.65 states per eV and atom at the Fermi level.", "The resistivity times λ is 8.20 × 10⁻¹⁶ Ω m² along a, 33.9 along b and 40.7 along c, with a harmonic mean of 17.0."]}, "run_times": {"this_property": ["r²SCAN single point with band energies, 5 runs (14 atoms, 160 k-points): from 22 s (bands at 60 k-points) to 57 s (bands at 320 k-points) on 16 vCPUs (Intel Xeon), summing to 3.6 min.", "BoltzTraP2, band interpolation and Boltzmann transport, 3 runs (14 atoms): from 5 s (10 bands, 60 irreducible k-points) to 7 s (11 bands, 380 irreducible k-points) on 4 vCPUs (AMD EPYC), summing to 19 s.", "Together these used 60 vCPU-minutes."]}}